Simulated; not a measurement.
{"formula": "Co3Ni4Rh2", "space_group": "C2/m", "property": "orbital make-up of the electronic states", "method": {"name": "r²SCAN, with Löwdin's projections of the states", "program": "our DFT code", "known_error": "In our tests on 61 crystals, our DFT code and VASP agreed within 0.05 eV on a centre and 1 point on a share nine times in ten, but another choice of orbitals often changes a share by 10 to 60% of itself, and typically moves a centre by 0.1 eV, or by 0.3 for an early metal's d and 0.7 for a metal's p."}, "notes": ["Our DFT code projects the states on free atoms' orbitals, made orthogonal by Löwdin's method, and our own script averages over energy, so counts and shares are approximate.", "A shell's centre is the mean energy of the middle 80% of its filled states, over all its element's atoms, and its marks are the means around their 10% and 90% points. Its count includes its share of the bonds, so a formally empty shell has one too.", "Energies are from the Fermi level, and states are counted down to −12 eV. A shell may have gaps between its marks, so its centre is a mean and needn't be a level. Weight in a distant band can pull a mark far out, and the centre too.", "Densities of states are of both spins, and are converged to about 5%, except beside narrow peaks and in dips. Those at the Fermi level are averaged over about 0.1 eV, so beside a steep edge they take in its tail.", "The rest of the states lies in shells that aren't named, such as most elements' outer s, or in no orbital, as between the atoms. Most metals' empty p shells aren't projected on, so their neighbours' counts and shares take in part of that weight.", "The remaining notes are on the crystal's structure and ground state.", "r²SCAN puts the magnetic metals Cr, Fe and Co too low in energy beside many of their compounds, so one that has been made can seem unstable, most of all where that element is among its competing phases.", "r²SCAN can give a metal moments that are too large, or that the real one lacks, and can choose the wrong order."], "caution": "The crystal's structure or ground state is in some doubt; see the notes after the results.", "structure": {"cell": {"a": 8.07, "b": 3.59, "c": 7.606, "beta": 109.92}, "sites": [["Co", "2a", 0, 0, 0], ["Co", "4i", 0.3393, 0, 0.4473], ["Ni", "4i", 0.0004, 0, 0.3357], ["Ni", "4i", 0.3324, 0, 0.1115], ["Rh", "4i", 0.3318, 0, 0.7741]], "relaxed_in": "r²SCAN", "starting_structure": "a calculated one from the Alexandria database"}, "values": {"filled_shells": {"Co 3d": {"electrons_per_atom": 7.7, "centre_eV": -2.93, "lower_mark_eV": -5.1, "upper_mark_eV": -0.8}, "Ni 3d": {"electrons_per_atom": 8.8, "centre_eV": -2.32, "lower_mark_eV": -4.4, "upper_mark_eV": -0.8}, "Rh 4d": {"electrons_per_atom": 8.4, "centre_eV": -3.31, "lower_mark_eV": -5.5, "upper_mark_eV": -0.9}}, "states_at_the_fermi_level_per_eV_per_atom": 0.83, "mean_states_per_eV_per_atom_in_ranges_from_the_fermi_level": {"−1.5 to 0 eV": 1.42, "−0.3 to 0 eV": 0.89, "0 to 0.3 eV": 0.88, "0 to 1.5 eV": 0.95}, "shares_at_the_fermi_level_percent": {"Co 3d": 38, "Ni 3d": 37, "Rh 4d": 15, "the rest": 10}, "states_at_the_fermi_level_per_eV_per_atom_of_its_element": {"Co 3d": 0.96, "Ni 3d": 0.68, "Rh 4d": 0.57}}, "ground_state": {"method": "r²SCAN", "program": "our DFT code", "energy_above_hull_meV_per_atom": 20, "magnetic_order": "ferromagnetic"}, "notes_on_the_results": {"notes": ["Within 1.5 eV of the Fermi level the density of states, per eV and atom and averaged over about 0.1 eV, is highest (2.05) at −1.00 eV. Within 1.5 eV of the Fermi level it is lowest (0.29) at the upper end of that range.", "The remaining notes are on the crystal's structure and ground state.", "The ground state leaves out spin–orbit coupling, which is strong on Rh, and can change or remove the moments, and with them the order and any gap."]}, "run_times": {"this_property": ["Our DFT code, r²SCAN single point with density of states (9 atoms, 11×11×11 k-mesh, 21×21×21 k-mesh for the density of states, spin-polarised): 5.3 min on 16 vCPUs (AMD EPYC)."]}}